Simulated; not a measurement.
{"formula": "Mg3CdTe4", "space_group": "P-43m", "property": "a dopant's or impurity's charge states, levels and formation energy", "of": {"defect": "V on Mg's site"}, "series": ["Guests on Mg's site in Mg3CdTe4 (P-43m)", "V on Mg's site in different crystals"], "results": {"r²SCAN+rVV10": {"method": {"name": "r²SCAN+rVV10 supercell at one k-point, searched from several starting structures in PBEsol, corrected for its size, and set against HSE06's band edges, with the energies of the states that are stable or nearly so from a larger supercell of 96 atoms", "program": "VASP 6.6.1 for the supercells and the alignment of the band edges, and our DFT code for the host's permittivities, gap in HSE06 and competing phases, with our own scripts for the search, the relaxations and the size correction", "known_error": "As it's run here, against 45 measured levels of 3d metals on a site (19 in Si or Ge), this method was 0.21 eV off on average, or 17% of the gap (101% at worst), and mostly too high, where guessing mid-gap is 24% off. Any that it didn't find in the gap (8) count as at its edge. That missed our pass mark, since it often mistook the change from one guest to another. As it's run here, 30 levels of 3d metals were 0.19 eV from measured ones on average, or 22% of their mean depth, and mostly too high. Any that it didn't find in the gap (1) count as at its edge. The tests of the method as it's run here weren't blind: the calculation, and our rules for which values count, were refined after results on those cases had been seen, though nothing was fitted to them. With earlier builds and no larger supercell, a blind test passed our mark on 28 levels of Ti to Cu, nearly all in tetrahedral semiconductors, whose depths were 0.18 eV from measured ones on average (21% of the mean depth), though both in gaps of over 3.5 eV were 0.8 eV too high. Formation energies were checked only for 8 interstitial 3d metals in Si, and were 0.43 eV (16%) from measured ones on average, and mostly too low.", "formation_energies": "They are VASP's, all lowered by 0.04 eV, which is our DFT code's difference from it on single points at a charge of 0, each with its own elements. That is because VASP's PAW files here are lighter."}, "values": {"host_band_gap_in_HSE06_eV": 2.75, "stable_charges": [1, 0], "transition_levels": [{"charges": "+1/0", "above_valence_band_eV": 1.26, "below_conduction_band_eV": 1.5}], "formation_energy_with_fermi_level_at_valence_band_top_eV": {"+3": 0.75, "+2": 0.17, "+1": -0.1, "0": 1.16, "-1": 4.01}, "formation_energy_with_fermi_level_in_mid_gap_eV": 1.16, "growth_for_these_energies": {"favours_the_defect": "most", "chemical_potentials_from_elements_at_0_K_eV": {"V": -0.25, "Mg": -1.02}, "in_equilibrium_with": ["solid VTe from the Materials Project", "solid MgTe from the Materials Project"]}, "unpaired_electrons": {"+1": 2, "0": 3}, "capture_of_a_carrier": {"charge_before": 1, "captures": "electron", "zero_phonon_line_eV": 1.5, "relaxation_energy_eV": 0.31, "mean_phonon_energy_meV": 21, "huang_rhys_factor": 14.8, "classical_barrier_to_nonradiative_capture_eV": 1.14, "emission_peak_if_radiative_eV": 1.19, "emission_width_at_300_K_eV": 0.31}}, "bader_charges": {"method": "Bader's partition of r²SCAN+rVV10's density in our DFT code, on VASP's structures and spins, in units of e. They are usually much smaller than formal charges.", "by_the_cell's_charge": {"+1": {"guest": 1.26, "atom_that_it_replaces": 1.6, "nearest_neighbours": [{"element": "Te", "count": 4, "mean_charge": -1.13, "in_the_perfect_crystal": -1.36}]}, "0": {"guest": 1.12, "atom_that_it_replaces": 1.6, "nearest_neighbours": [{"element": "Te", "count": 4, "mean_charge": -1.23, "in_the_perfect_crystal": -1.36}]}}}, "second_code": {"method": "Our DFT code repeated the stable states in r²SCAN+rVV10 as single points on VASP's structures and spins, with its own PAW files and its own energies of the elements. It then searched each for a lower electronic state, with the spin free and the atoms held. The structures, the band edges, any change in a larger supercell and any hydrogen-like estimate are taken from the first calculation, so those aren't checked.", "levels_above_valence_band": {"(+1/0)": {"VASP_eV": 1.26, "dft_eV": 1.25, "difference_as_percent_of_the_gap": 0.0}}, "formation_energy_from_the_elements_in_mid_gap": {"VASP_eV": 1.97, "dft_eV": 1.93, "difference_as_percent": -2.3}, "search_by_charge": {"+1": "It found no state more than 0.05 eV lower.", "0": "It found no state more than 0.05 eV lower."}}}, "HSE06": {"method": {"name": "HSE06 supercell at one k-point, with the atoms relaxed from where r²SCAN+rVV10 left them after a search in PBEsol, and corrected for its size, with r²SCAN+rVV10's changes of energy in a larger supercell of 96 atoms", "program": "Our DFT code, after the semilocal runs in VASP 6.6.1, with our own scripts for the search, the relaxations and the size correction", "known_error": "As it's run here, against 45 measured levels of 3d metals on a site (19 in Si or Ge), this method was 0.18 eV off on average, or 16% of the gap (101% at worst), where guessing mid-gap is 24% off. Any that it didn't find in the gap (7) count as at its edge. That missed our pass mark, since it often mistook the change from one guest to another. As it's run here, 30 levels of 3d metals were 0.18 eV from measured ones on average, or 21% of their mean depth. Any that it didn't find in the gap (5) count as at its edge. The tests of the method as it's run here weren't blind: the calculation, and our rules for which values count, were refined after results on those cases had been seen, though nothing was fitted to them."}, "values": {"host_band_gap_eV": 2.75, "stable_charges": [1, 0], "transition_levels": [{"charges": "+1/0", "above_valence_band_eV": 0.96, "below_conduction_band_eV": 1.79}], "capture_of_a_carrier": {"charge_before": 1, "captures": "electron", "zero_phonon_line_eV": 1.79, "relaxation_energy_eV": 0.35, "mean_phonon_energy_meV": 21, "huang_rhys_factor": 16.6, "classical_barrier_to_nonradiative_capture_eV": 1.52, "emission_peak_if_radiative_eV": 1.45, "emission_width_at_300_K_eV": 0.32}}}, "DD-RSH-CAM": {"method": {"name": "DD-RSH-CAM supercell at one k-point, with the atoms relaxed from where r²SCAN+rVV10 left them after a search in PBEsol, and corrected for its size, with r²SCAN+rVV10's changes of energy in a larger supercell of 96 atoms", "program": "Our DFT code, after the semilocal runs in VASP 6.6.1, with our own scripts for the search, the relaxations and the size correction", "known_error": "As it's run here, against 42 measured levels of 3d metals on a site (19 in Si or Ge), this method was 0.23 eV off on average, or 19% of the gap (89% at worst), where guessing mid-gap is 24% off. Any that it didn't find in the gap (7) count as at its edge. That missed our pass mark, since it often mistook the change from one guest to another. It gave no value for 3 more. As it's run here, 27 levels of 3d metals were 0.44 eV from measured ones on average, or 51% of their mean depth. We count that as a miss. Any that it didn't find in the gap (7) count as at its edge. It gave no value for 3 more, which may be the harder ones. The tests of the method as it's run here weren't blind: the calculation, and our rules for which values count, were refined after results on those cases had been seen, though nothing was fitted to them."}, "values": {"host_band_gap_eV": 3.35, "stable_charges": [1, 0], "transition_levels": [{"charges": "+1/0", "above_valence_band_eV": 0.79, "below_conduction_band_eV": 2.56}], "capture_of_a_carrier": {"charge_before": 1, "captures": "electron", "zero_phonon_line_eV": 2.56, "relaxation_energy_eV": 0.41, "mean_phonon_energy_meV": 21, "huang_rhys_factor": 19.4, "classical_barrier_to_nonradiative_capture_eV": 2.84, "emission_peak_if_radiative_eV": 2.15, "emission_width_at_300_K_eV": 0.35}}}}, "agreement": "The functionals r²SCAN+rVV10, HSE06 and DD-RSH-CAM agree that this defect can turn positive (a donor level), and that it is stable at a charge of +1 and 0. A level counts here however deep it is, and needn't dope the crystal. The one level that can be compared is (+1/0): r²SCAN+rVV10, HSE06 and DD-RSH-CAM put it 46%, 35% and 24% of the way up their gaps, and differ by 22% of the gap. These results aren't independent: the hybrids start from r²SCAN+rVV10's structures and spins, or from each other's, and try no other charge, and r²SCAN+rVV10 takes HSE06's band edges.", "formation_energy_from_the_elements_in_mid_gap": {"about": "The guest comes from its element at 0 K, and any atom that it replaces returns to its own, so no compound limits their chemical potentials. The Fermi level is in the middle of HSE06's gap, and each method has its own lowest charge there. The elements have r²SCAN's structures and magnetic orders in each method, but for weak moments and moves worth under 0.05 eV, and any change that r²SCAN found in a larger supercell is added in each. Unless it's noted otherwise, the r²SCAN and rev-vdW-DF2 values are VASP's, shifted by our DFT code's difference from it on single points in r²SCAN. The HSE06 value comes from the same code and supercells as its levels, with no dispersion forces. The rev-vdW-DF2 value comes from single points in VASP on r²SCAN's structures and spins, at each charge within 0.5 eV of the lowest in r²SCAN. HSE06's and rev-vdW-DF2's formation energies haven't been checked against measurements. The charge in mid-gap is 0 in r²SCAN+rVV10, 0 in HSE06, +1 in rev-vdW-DF2. HSE06's value rests on elemental V, and a hybrid is poorly suited to a metal with partly filled d bands.", "r²SCAN+rVV10": {"program": "VASP, shifted towards our DFT code", "charge": 0, "energy_eV": 1.93}, "HSE06": {"program": "our DFT code", "charge": 0, "energy_eV": 0.93, "by_charge_with_fermi_level_at_valence_band_top_eV": {"+1": -0.03, "0": 0.93}}, "rev-vdW-DF2": {"program": "VASP, shifted towards our DFT code", "charge": 1, "energy_eV": 2.48}, "agreement": {"on_the_sign": "they agree", "spread_eV": 1.55, "spread_as_percent_of_the_mean_size": 87}}, "explaining_quantities": {"about": "These are for the first supercell, and the charges that came out stable, except those whose energy is only an estimate. Each functional relaxes from the last one's structure, and stops once it's predicted to gain under 8 meV more (16 in r²SCAN, after its first step), so distances may be a few hundredths of an Å off its own minimum, or still the last one's. One k-point can split bonds that should be equal, by as much as 6% for a soft centre in a narrow gap, and so a splitting of that size doesn't show a real distortion. A guest's move off its site may be false too. Orbitals are Kohn–Sham ones at the supercell's one k-point, which misses the band edges, and count from that functional's own valence-band top with no correction for the cell's charge, so they aren't transition levels. The nearest atoms needn't all be bonded.", "host_band_edges_on_r²SCAN+rVV10's_structure_with_the_mean_potentials_aligned": {"r²SCAN+rVV10": {"valence_band_top_eV": 0.0, "conduction_band_bottom_eV": 2.4}, "HSE06": {"valence_band_top_eV": -0.29, "conduction_band_bottom_eV": 2.46}}, "host_static_permittivity_in_r²SCAN_principal_values": [7.9, 7.9, 7.9], "r²SCAN+rVV10": {"moments_and_shares": "within VASP's atomic spheres", "nearest_atoms_of_the_replaced_atom_Å": {"Te": [2.79, 2.78, 2.79, 2.79]}, "by_charge": {"+1": {"nearest_atoms_Å": {"Te": [2.68, 2.68, 2.68, 2.68]}, "guest_off_its_site_Å": 0.01, "largest_move_of_a_host_atom_Å": 0.11, "the_cell's_moment_μB": 2, "moment_on_the_guest_μB": 2.04, "highest_filled_orbital": {"eV": -0.14, "percent_on_the_guest": 53}, "lowest_empty_orbital": {"eV": 1.25, "percent_on_the_guest": 82}}, "0": {"nearest_atoms_Å": {"Te": [2.75, 2.75, 2.77, 2.77]}, "guest_off_its_site_Å": 0.17, "largest_move_of_a_host_atom_Å": 0.13, "the_cell's_moment_μB": 3, "moment_on_the_guest_μB": 2.58, "highest_filled_orbital": {"eV": 1.05, "percent_on_the_guest": 81}, "lowest_empty_orbital": {"eV": 2.24, "percent_on_the_guest": 87}}}}, "HSE06": {"moments_and_shares": "Hirshfeld's and Voronoi's, in our DFT code", "nearest_atoms_of_the_replaced_atom_Å": {"Te": [2.79, 2.78, 2.79, 2.79]}, "by_charge": {"+1": {"no_atom_moved_in_this_functional": true, "nearest_atoms_Å": {"Te": [2.68, 2.68, 2.68, 2.68]}, "guest_off_its_site_Å": 0.01, "largest_move_of_a_host_atom_Å": 0.11, "the_cell's_moment_μB": 2, "moment_on_the_guest_μB": 2.11, "highest_filled_orbital": {"eV": -0.33, "percent_on_the_guest": 2}, "lowest_empty_orbital": {"eV": 1.86, "percent_on_the_guest": 65}}, "0": {"no_atom_moved_in_this_functional": true, "nearest_atoms_Å": {"Te": [2.75, 2.75, 2.77, 2.77]}, "guest_off_its_site_Å": 0.17, "largest_move_of_a_host_atom_Å": 0.13, "the_cell's_moment_μB": 3, "moment_on_the_guest_μB": 2.77, "highest_filled_orbital": {"eV": 0.53, "percent_on_the_guest": 50}, "lowest_empty_orbital": {"eV": 3.1, "percent_on_the_guest": 66}}}}, "DD-RSH-CAM": {"moments_and_shares": "Hirshfeld's and Voronoi's, in our DFT code", "nearest_atoms_of_the_replaced_atom_Å": {"Te": [2.78, 2.78, 2.78, 2.78]}, "by_charge": {"+1": {"nearest_atoms_Å": {"Te": [2.69, 2.69, 2.7, 2.7]}, "guest_off_its_site_Å": 0.01, "largest_move_of_a_host_atom_Å": 0.09, "the_cell's_moment_μB": 2, "moment_on_the_guest_μB": 2.11, "highest_filled_orbital": {"eV": -0.35, "percent_on_the_guest": 0}, "lowest_empty_orbital": {"eV": 2.69, "percent_on_the_guest": 66}}, "0": {"nearest_atoms_Å": {"Te": [2.81, 2.81, 2.82, 2.82]}, "guest_off_its_site_Å": 0.16, "largest_move_of_a_host_atom_Å": 0.15, "the_cell's_moment_μB": 3, "moment_on_the_guest_μB": 2.84, "highest_filled_orbital": {"eV": -0.05, "percent_on_the_guest": 19}, "lowest_empty_orbital": {"eV": 4.17, "percent_on_the_guest": 33}}}}}, "structure": {"host": {"relaxed_in": "r²SCAN+rVV10", "relaxed_by": "our DFT code", "cell": {"a": 6.458}, "sites": [["Mg", "3c", 0, 0.5, 0.5], ["Cd", "1a", 0, 0, 0], ["Te", "4e", 0.2529, 0.2529, 0.2529]], "starting_structure": "an ordered model of a disordered alloy, made by putting other elements into a structure from the Materials Project or the Crystallography Open Database and relaxing it with the learned potential PET-OMat"}, "defect_in_r²SCAN+rVV10": {"supercell_vectors_Å": [[6.458, -6.458, 6.458], [6.458, -6.458, -6.458], [6.458, 12.917, 0.0]], "the_16_nearest_atoms_from_the_guest_by_charge_Å": {"+1": [["Te", 1.56, 1.54, 1.54], ["Te", -1.56, -1.54, 1.54], ["Te", 1.56, -1.55, -1.53], ["Te", -1.56, 1.54, -1.54], ["Mg", -3.22, -0.05, -3.22], ["Mg", 3.23, 0.04, -3.22], ["Mg", -3.23, -3.23, -0.04], ["Mg", -3.24, 0.03, 3.22], ["Mg", -3.23, 3.24, 0.04], ["Mg", 3.24, 3.22, -0.04], ["Mg", 3.24, -0.03, 3.23], ["Mg", 3.23, -3.24, 0.04], ["Cd", 0.06, 3.24, -3.23], ["Cd", -0.04, 3.25, 3.23], ["Cd", -0.06, -3.25, -3.24], ["Cd", 0.04, -3.26, 3.23]], "0": [["Te", 1.72, -1.64, -1.39], ["Te", -1.72, 1.66, -1.37], ["Te", -1.6, -1.48, 1.7], ["Te", 1.57, 1.53, 1.69], ["Cd", -0.02, -3.19, -3.01], ["Cd", 0.0, 3.22, -3.01], ["Mg", -3.27, 0.03, -3.03], ["Mg", 3.26, 0.02, -3.04], ["Mg", -3.23, -3.17, 0.18], ["Mg", 3.21, 3.21, 0.18], ["Cd", -0.03, -3.17, 3.34], ["Cd", 0.01, 3.2, 3.35], ["Mg", 3.29, -3.27, 0.21], ["Mg", 3.21, 0.01, 3.37], ["Mg", -3.24, 0.04, 3.38], ["Mg", -3.3, 3.31, 0.21]]}}}, "notes": {"on all the methods": ["Charges from +3 to −3 were calculated, in a supercell of 48 atoms whose images lie 11.2 Å apart. There, at one mean-value k-point, away from Γ, VASP relaxed 52 defect structures with PBEsol, and then, with r²SCAN+rVV10, the best at each charge that the defect held. A relaxation stops, often at its first step in the second functional, once it is predicted to gain under 4 meV more in the first or 8 meV in the second (16 after its first step), and that gain is counted. One that runs out of steps may have up to 50 meV left. The size correction (after Kumagai and Oba) uses a static permittivity of 7.9. Of the structures in PBEsol, 16 began from random distortions, at charges of +2, +1, 0 and −1. Where PBEsol left other forms near the best there, the lowest few were relaxed in r²SCAN+rVV10 too. That stage found no clearly lower state that is counted.", "Only the nearest neighbours are listed, so longer bonds may be left out.", "Every value leaves out spin–orbit coupling, which in r²SCAN+rVV10 narrows the host's gap by 0.26 eV (11%).", "The host was relaxed with its symmetry kept. On a coarser k-mesh that both codes took, VASP's gap with the supercell's PAW files differs from our DFT code's in HSE06 by −0.081 eV (−3.0%), and in DD-RSH-CAM by −0.085 eV (−2.5%). The conduction-band bottom is set by our DFT code's gap, so depths below it from VASP's cells would change by as much against VASP's own.", "DD-RSH-CAM's share of exact exchange comes from the electronic permittivity in r²SCAN, and wasn't made self-consistent. Fitted to the screening in the random-phase approximation on r²SCAN's bands, its inverse range is 1.11 Å⁻¹.", "The search can still miss a lower structure. In 91 settled defects of a random sample, twelve further random starting structures at each charge that they held lowered the least energy at some Fermi level by over 0.1 eV in 11, in r²SCAN's first supercell. The median of those falls was 0.4 eV (17% of the gap), and the largest 1.9 eV. Counting unstable charges too, 27 of 424 states fell by over 0.1 eV. This record's values include no such further random structures.", "To scale any error here, 0.1 eV is 3.6% of this crystal's gap in HSE06. The tests and other runs of ours that the methods' notes cite mostly used earlier builds of the programs."], "on r²SCAN+rVV10": ["Aligned by the mean electrostatic potential, HSE06's valence-band top lies 0.29 eV below r²SCAN+rVV10's, and its conduction-band bottom 0.06 eV above r²SCAN+rVV10's, whose gap is 2.40 eV with the supercell's settings. Unless it is said below, a deep level stays put while those edges move, so its depth changes by that edge's shift.", "With r²SCAN+rVV10, VASP also relaxed the states that are stable or nearly so in a larger supercell, of 96 atoms whose images lie 15.8 Å apart, and corrected them likewise. That changed their energies by −0.03 eV at +1, 0.00 eV at 0 and −0.01 eV at −1. One more state was run in that cell, but at a charge of +2, a carrier that was held in the first cell didn't stay localised there by our test, which can be too strict, so its energy is less sure. The results include those changes, while the structures and the relaxation that follows a capture are the first cell's. Any other charge takes the change of the nearest one that was repeated. Counting from the valence-band top, the first cell alone gave (+1/0) at 1.23 eV.", "No negative state was found to be stable in the gap (though the crossing (0/−1) lies only 0.09 eV inside the conduction band).", "At a charge of +1, with two unpaired electrons and 90% of the atoms' spin on one V, it has 4 Te at 2.68 Å, where Mg had 4 Te at 2.79 Å. At a charge of 0, with three unpaired electrons and 94% of the atoms' spin on one V, it has 4 Te at 2.76 Å, where Mg had 4 Te at 2.79 Å.", "These energies put the crystal 1 meV per atom above its competing phases of other formulas, which is within the functional's error, so it is taken as level with them, which narrows the chemical potentials' range or fixes them.", "At a charge of +1 the defect can capture an electron from the conduction-band bottom, which frees 1.50 eV. The atoms then move, by 4.4 amu^½ Å in mass-weighted distance, and give 0.31 eV to phonons, so the emission peaks at 1.19 eV. Of that relaxation, 0.09 eV is the correction for the cell's size, mostly for the ions' polarisation beyond it. The motion and its forces are only those within the cell. By the forces that set off that motion, the phonons' mean energy is 21 meV, and so the Huang–Rhys factor is 15. That makes the band 0.19 eV wide at half its height in the cold, and 0.31 eV at 300 K. The two states' parabolas cross 1.1 eV up, which is the classical barrier to capture without light. Any error in HSE06's gap passes into these energies. Stiff modes rule the phonons' mean energy, so the Huang–Rhys factor is a lower bound. This isn't the light of a transition within V's own d or f shells, which wasn't calculated. In our tests of an earlier version of this method in GaN, emission peaks were 0.15 to 0.9 eV too low, or 4 to 26% of its gap.", "Where V has a partly filled d or f shell, its levels are less sure, since r²SCAN misplaces such a shell.", "With the Fermi level at the valence-band top, the formation energy is 7.70 eV at a charge of −2. By these runs that charge is never stable, and in a larger cell the defect may not keep it.", "No formation energy is given at a charge of −3, where the spin that lay lowest in PBEsol had some of its charge in a band, so that the one that was kept may be an excited state.", "With the Fermi level less than 0.10 eV above the valence-band top its energy is below zero, so it would form until it had pushed the Fermi level back.", "The size correction reaches 1.6 eV in the first supercell, so the energy at a charge of +3 is less sure. HSE06 often makes so wide a gap too narrow, by a few tenths of an eV or, in the widest, by over 2 eV, so levels may lie further from one edge or both than is given, and one just inside the true gap may be missed. The edges' error also passes into the formation energies of charged states, and of those with a shallow or localised carrier.", "The chemical potentials rest on energies at 0 K in r²SCAN+rVV10, by our DFT code, of the elements, the host and any competing phases, each relaxed within its symmetry and searched for lower magnetic states in small cells. Those phases were picked from lists of known and predicted crystals by earlier calculations and learned potentials' estimates, so one may have been missed. Unmeasured cells that seem to be only the host with a little of the guest weren't counted.", "The formation energy depends only on the difference between the two chemical potentials, and other pairs may give the same."], "on HSE06": ["Our DFT code then relaxed the perfect cell and eight of the defect's structures in HSE06, on the same lattice but without dispersion forces. The perfect cell's atoms hardly moved. The valence-band top and the gap of 2.75 eV are HSE06's by our DFT code for the crystal's own cell, whose atoms were relaxed likewise, but on a k-mesh and with its symmetry kept. That hardly changed the gap.", "At each structure's end our DFT code searched for a lower electronic state, with the net spin free. The atoms were held in that search, so it can miss a state that is lower only once they have moved. At a charge of −3 it found a state 1.63 eV lower, with a net moment of 4.0 μB, which isn't counted, since a carrier is in a band or a wide orbital there, which gains too much by exchange with itself in so small a cell.", "With r²SCAN+rVV10, VASP also relaxed the states that are stable or nearly so in a larger supercell, of 96 atoms whose images lie 15.8 Å apart, and corrected them likewise. That changed their energies by −0.03 eV at +1, 0.00 eV at 0 and −0.01 eV at −1. One more state was run in that cell, but at a charge of +2, a carrier that was held in the first cell didn't stay localised there by our test, which can be too strict, so its energy is less sure. HSE06 wasn't run in that cell, and its energies at those charges are given the same changes. Any other charge takes the change of the nearest one that was repeated.", "As the Fermi level rises through the gap, the defect's charge goes from +1 to 0. (+1/0) lies 0.96 eV above the valence-band top and 1.79 eV below the conduction-band bottom. No negative state was found to be stable in the gap (though the crossing (0/−1) lies only 0.14 eV inside the conduction band).", "Counting from the valence-band top, the study from r²SCAN+rVV10's energies, in the same gap, has (+1/0) at 1.26 eV.", "At a charge of +1, with two unpaired electrons and 93% of the atoms' spin on one V, it has 4 Te at 2.68 Å, where Mg had 4 Te at 2.79 Å. At a charge of 0, with three unpaired electrons and 92% of the atoms' spin on one V, it has 4 Te at 2.76 Å, where Mg had 4 Te at 2.79 Å.", "The defect's own relaxation in HSE06 gained 0.03 eV at +3, 0.03 eV at +2, 0.00 eV at +1, 0.00 eV at 0, 0.01 eV at −1, 0.01 eV at −2 and 0.05 eV at −3.", "At a charge of +1 the defect can capture an electron from the conduction-band bottom, which frees 1.79 eV. The atoms then move, by 4.4 amu^½ Å in mass-weighted distance, and give 0.35 eV to phonons, so the emission peaks at 1.45 eV. Of that relaxation, 0.09 eV is the correction for the cell's size, mostly for the ions' polarisation beyond it. The motion and its forces are only those within the cell. By the forces that set off that motion, the phonons' mean energy is 21 meV, and so the Huang–Rhys factor is 17. That makes the band 0.20 eV wide at half its height in the cold, and 0.32 eV at 300 K. The two states' parabolas cross 1.5 eV up, which is the classical barrier to capture without light. Any error in HSE06's gap passes into these energies. Stiff modes rule the phonons' mean energy, so the Huang–Rhys factor is a lower bound. This isn't the light of a transition within V's own d or f shells, which wasn't calculated. This hybrid's light, as it's calculated here, wasn't checked against measurement.", "Where V has a partly filled d or f shell, its levels are less sure, since its starting structures and spins come from semilocal functionals, and a hybrid too can misplace such a shell.", "HSE06 often makes so wide a gap too narrow, by a few tenths of an eV or, in the widest, by over 2 eV, so levels may lie further from one edge or both than is given, and one just inside the true gap may be missed."], "on DD-RSH-CAM": ["Our DFT code then relaxed the perfect cell and eight of the defect's structures in DD-RSH-CAM, on the same lattice but without dispersion forces. The perfect cell's atoms moved by up to 0.01 Å, which gained 0.00 eV, and the defect's structures were given the same moves beforehand. The valence-band top and the gap of 3.36 eV are DD-RSH-CAM's by our DFT code for the crystal's own cell, whose atoms were relaxed likewise, but on a k-mesh and with its symmetry kept. That narrowed the gap by 0.01 eV. DD-RSH-CAM's share of exact exchange falls from 100% at short range to 18% at long range, which is the inverse of the crystal's electronic permittivity, and is half way between at 0.4 Å.", "At each structure's end our DFT code searched for a lower electronic state, with the net spin free. The atoms were held in that search, so it can miss a state that is lower only once they have moved. At a charge of +3 it found a state 0.39 eV lower, with a net moment of 0.0 μB, which isn't counted, since a carrier is in a band or a wide orbital there, which gains too much by exchange with itself in so small a cell.", "With r²SCAN+rVV10, VASP also relaxed the states that are stable or nearly so in a larger supercell, of 96 atoms whose images lie 15.8 Å apart, and corrected them likewise. That changed their energies by −0.03 eV at +1, 0.00 eV at 0 and −0.01 eV at −1. One more state was run in that cell, but at a charge of +2, a carrier that was held in the first cell didn't stay localised there by our test, which can be too strict, so its energy is less sure. DD-RSH-CAM wasn't run in that cell, and its energies at those charges are given the same changes. Any other charge takes the change of the nearest one that was repeated.", "As the Fermi level rises through the gap, the defect's charge goes from +1 to 0. (+1/0) lies 0.79 eV above the valence-band top and 2.56 eV below the conduction-band bottom. No negative state was found to be stable in the gap (though the crossing (0/−1) lies only 0.31 eV inside the conduction band).", "Counting from the valence-band top, the study from r²SCAN+rVV10's energies, in HSE06's gap of 2.8 eV, has (+1/0) at 1.26 eV. That puts (+1/0) 1.50 eV below HSE06's conduction-band bottom.", "At a charge of +1, with two unpaired electrons and 94% of the atoms' spin on one V, it has 4 Te at 2.69 Å, where Mg had 4 Te at 2.78 Å. At a charge of 0, with three unpaired electrons and 95% of the atoms' spin on one V, it has 4 Te at 2.82 Å, where Mg had 4 Te at 2.78 Å.", "In DD-RSH-CAM some of the charge is in a band at a charge of +2, −2 and −3, so those are left out.", "The defect's own relaxation in DD-RSH-CAM gained 0.05 eV at +3, 0.00 eV at +1, 0.03 eV at 0 and 0.03 eV at −1.", "At a charge of +1 the defect can capture an electron from the conduction-band bottom, which frees 2.56 eV. The atoms then move, by 4.5 amu^½ Å in mass-weighted distance, and give 0.41 eV to phonons, so the emission peaks at 2.15 eV. Of that relaxation, 0.09 eV is the correction for the cell's size, mostly for the ions' polarisation beyond it. The motion and its forces are only those within the cell. By the forces that set off that motion, the phonons' mean energy is 21 meV, and so the Huang–Rhys factor is 19. That makes the band 0.22 eV wide at half its height in the cold, and 0.35 eV at 300 K. The two states' parabolas cross 2.8 eV up, which is the classical barrier to capture without light. Any error in DD-RSH-CAM's gap passes into these energies. Stiff modes rule the phonons' mean energy, so the Huang–Rhys factor is a lower bound. This isn't the light of a transition within V's own d or f shells, which wasn't calculated. This hybrid's light, as it's calculated here, wasn't checked against measurement.", "Where V has a partly filled d or f shell, its levels are less sure, since its starting structures and spins come from semilocal functionals, and a hybrid too can misplace such a shell."]}, "run_times": ["HSE06 single point, with a search for lower states, in our DFT code (48 atoms): 19 s on one H200.", "HSE06 relaxation, with a search for lower states, in our DFT code (48 atoms): 11 s on one H200.", "HSE06 band edges of the host in our DFT code, 2 runs (8 atoms): 7 to 15 s each on 16 vCPUs (AMD EPYC).", "HSE06 relaxation of the host's own cell in our DFT code (8 atoms): 12 s on 8 vCPUs (Intel Xeon).", "HSE06 relaxation, with a search for lower states, in our DFT code, 8 runs (48 atoms): 851 to 3,463 s each on 8 vCPUs (AMD EPYC, Intel Xeon).", "DD-RSH-CAM single point, with a search for lower states, in our DFT code (48 atoms): 22 s on one H200.", "DD-RSH-CAM relaxation, with a search for lower states, in our DFT code (48 atoms): 21 s on one H200.", "DD-RSH-CAM band edges of the host in our DFT code, 2 runs (8 atoms): 10 to 39 s each on 16 vCPUs (AMD EPYC, Intel Xeon).", "DD-RSH-CAM relaxation of the host's own cell in our DFT code (8 atoms): 51 s on 8 vCPUs (Intel Xeon).", "DD-RSH-CAM relaxation, with a search for lower states, in our DFT code, 8 runs (48 atoms): 1,844 to 17,684 s each on 8 vCPUs (AMD EPYC, Intel Xeon).", "HSE06 single point, with a search for lower states, in our DFT code (48 atoms): 1,924 s on 8 vCPUs (Intel Xeon).", "DD-RSH-CAM single point, with a search for lower states, in our DFT code (48 atoms): 4,798 s on 8 vCPUs (Intel Xeon).", "HSE06 single point of a reference in our DFT code, 2 runs (1 to 2 atoms): 14 to 19 s each on 8 vCPUs (AMD EPYC).", "r²SCAN+rVV10 single point, with a search for lower states, in our DFT code, 3 runs (48 atoms): 113 to 230 s each on 8 vCPUs (Intel Xeon).", "r²SCAN+rVV10 single point of a reference in our DFT code, 2 runs (1 to 2 atoms): 3 to 4 s each on 8 vCPUs (AMD EPYC)."]}